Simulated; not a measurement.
{"formula": "Ni3Co3S8", "space_group": "R-3m", "property": "electric field gradients and quadrupole couplings", "method": {"name": "r²SCAN", "program": "our DFT code", "known_error": "In our tests on 74 crystals, none a known magnet or with a U, 83 quadrupole couplings lay typically 10% from the measured ones, but small ones can be far off, and in four salts with nearly degenerate d orbitals Fe's Mössbauer splittings were mostly 1.6 to 3 times too large."}, "notes": ["The gradients are for atoms at rest. Vzz is the tensor's principal value of largest size. A coupling is the size of eQVzz/h, for the isotope's tabulated quadrupole moment Q (Stone, IAEA, INDC(NDS)-0833, 2021). A site's number counts its element's sites in the structure's order.", "The gradient at Ni is less sure than the known error says. In our repeats of gradients over 0.3 × 10²¹ V/m² that passed our other checks, our DFT code's and VASP's sizes differed by over a quarter at 17 of 48 sites of Ni and 12 of 44 of Ir, against 4% of all others.", "The gradients are those of the magnetic state, whose order, uneven filling of the orbitals or slight distortion can give a site a gradient or an asymmetry that the structure's symmetry forbids. Where it makes a site's atoms differ, the largest is given. An NQR line leaves out the hyperfine field of that order, which would split it.", "The remaining notes are on the crystal's structure and ground state.", "Without a U, r²SCAN can turn an insulating sulfide or selenide with moments into a metal, as r²SCAN did GaV₄S₈ in our tests, though most such metals had no gap in HSE06 either.", "r²SCAN can give a metal moments that are too large, or that the real one lacks, and can choose the wrong order."], "caution": "Some of these results are doubtful; see the notes after them.", "structure": {"cell": {"a": 6.699, "c": 16.427}, "sites": [["Ni", "9d", 0.5, 0, 0.5], ["Co", "3a", 0, 0, 0], ["Co", "6c", 0, 0, 0.3732], ["S", "6c", 0, 0, 0.2418], ["S", "18h", 0.1536, 0.8464, 0.0847]], "relaxed_in": "r²SCAN", "starting_structure": "a calculated one from the Materials Project"}, "values": {"sites": {"Ni": {"Vzz_1e21_V_per_m2": -2.07, "asymmetry": 0.05, "isotope": "61Ni", "quadrupole_coupling_size_MHz": 8.13, "highest_NQR_line_MHz": 4.06}, "Co1": {"Vzz_1e21_V_per_m2": -3.66, "asymmetry": 0.0, "Vzz_axis": "along c", "isotope": "59Co", "quadrupole_coupling_size_MHz": 37.1, "highest_NQR_line_MHz": 7.96}, "Co2": {"Vzz_1e21_V_per_m2": -1.38, "asymmetry": 0.0, "Vzz_axis": "along c (towards a neighbouring S)", "isotope": "59Co", "quadrupole_coupling_size_MHz": 14.0, "highest_NQR_line_MHz": 3.0}, "S1": {"Vzz_1e21_V_per_m2": -1.08, "asymmetry": 0.0, "isotope": "33S", "quadrupole_coupling_size_MHz": 1.81, "highest_NQR_line_MHz": 0.905}, "S2": {"Vzz_1e21_V_per_m2": -1.11, "asymmetry": 0.93, "isotope": "33S", "quadrupole_coupling_size_MHz": 1.86, "highest_NQR_line_MHz": 1.06}}}, "ground_state": {"method": "r²SCAN", "program": "our DFT code", "energy_above_hull_meV_per_atom": 41, "magnetic_order": "ferrimagnetic"}, "notes_on_the_results": {"notes": ["At Co2, a coarser mesh of k-points changes the gradient by 9%.", "By Löwdin's projections, Co1's d orbitals hold 7.75 electrons, and dxy + dx²−y² − (dxz + dyz)/2 − dz² is −0.10, with z along the axis of Vzz; Co2's d orbitals hold 7.64 electrons, and dxy + dx²−y² − (dxz + dyz)/2 − dz² is −0.03, with z along the axis of Vzz. These counts move charge from anions to cations, so they compare only between sites with like neighbours, and to about 0.03 electron. A positive imbalance makes Vzz more positive, but uneven p orbitals, which aren't counted, often outweigh it.", "At Ni, S1 and S2, a coarser mesh of k-points may change the gradient by up to a quarter, or by 0.04 × 10²¹ V/m² where it is small.", "Where the asymmetry is near 1, Vzz's sign and axis say little.", "The remaining notes are on the crystal's structure and ground state.", "The crystal lies 41 meV per atom above another structure of this formula, one from Alexandria in space group R-3m too but with its atoms arranged differently."]}, "run_times": {"this_property": ["Our DFT code, r²SCAN single point with electric field gradients, 2 runs (14 atoms, spin-polarised): 41 s (432 k-points) and 55 s (1,024 k-points) on 16 vCPUs.", "Our DFT code, r²SCAN single point (14 atoms, 8×8×8 k-mesh, spin-polarised): 49 s on 16 vCPUs (AMD EPYC).", "Together these used 39 vCPU-minutes."]}}